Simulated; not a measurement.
{"formula": "Tl2Cu2SnS4", "space_group": "Ibam", "property": "a calculation that gave no result", "of": "the paramagnet's gap, local moments and mass enhancement, from its d electrons' repulsion", "method": {"name": "DFT+DMFT, starting from the crystal as relaxed in r²SCAN", "program": "Quantum ESPRESSO 7.5", "settings": {"double_counting": "fixed", "kelvin": 600, "anion_u": true}, "in_general": "Dynamical mean-field theory solves open d shells' density–density repulsion by quantum Monte Carlo, without magnetic order, spin–orbit coupling or correlations between atoms. It starts from DFT, with a fixed U lowering anions' p levels. U is from linear response (±0.5 eV), and J 70% of the atom's. Gaps are mostly within 1 eV of measurement (Fe₂O₃'s is nearly doubled), γ within about threefold. Some Mott insulators stay metallic. Its bands are r²SCAN's, or PBEsol's if that loop fails, lets a d count run away or loses a high spin. In our tests its gaps on r²SCAN's and PBEsol's bands differed by up to about 0.8 eV, either way. On r²SCAN's its γ was lower in 9 of 10 metals, typically by 15%, and so further below measurement in 8. On r²SCAN's bands over a third of the high-spin oxides of Mn, Fe and Co didn't settle, and so got no values. On PBEsol's, the fluoride MnF₂'s gap is 2 to 4 eV too narrow. Quantum ESPRESSO gives the bands and U. TRIQS gives the orbitals and lattice sums, and w2dynamics the Monte Carlo, which TRIQS repeats. Our own scripts run the loop, fit the self-energy, and derive gaps, masses and γ."}, "notes": ["Its times may leave out other runs that it had begun."], "structure": {"cell": {"a": 5.29, "b": 11.503, "c": 13.614}, "sites": [["Tl", "8j", 0.2364, 0.3789, 0], ["Cu", "8g", 0, 0.2748, 0.25], ["Sn", "4a", 0, 0, 0.25], ["S", "16k", 0.2328, 0.1308, 0.1448]], "relaxed_in": "r²SCAN", "starting_structure": "a measured one from the Crystallography Open Database"}, "notes_on_the_results": {"notes": ["In PBEsol without spin, the d shell of Cu has under 0.25 states in the nearest 1.5 eV of the filled bands or of the empty ones. That is this method's cut-off, so it finds no open shell to correlate."]}, "run_times": {"this_calculation": ["Quantum ESPRESSO, PBEsol ground state with its orbital projections (18 atoms): 2.3 min on 16 vCPUs (AMD EPYC)."]}}